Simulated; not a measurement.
{"formula": "LaRu2Al10", "space_group": "Cmcm", "property": "optical response and colour of a metal", "method": {"name": "r²SCAN", "program": "dft", "known_error": "In our tests on 21 metals, its reflectance near 633 nm missed the measured one by 4 percentage points in the median, but by 19 to 28 in copper, TiN and AuAl₂, and in an earlier test by 38 in VN."}, "notes": ["The spectrum is that of independent particles, without local fields or spin–orbit coupling. The free electrons' damping isn't calculated, but taken as 0.1 eV. The transitions between bands are smeared by 0.1 eV, and their lifetimes, which would smooth peaks and dips, are left out.", "A reflectance is a flat surface's at normal incidence, and the colour is that of its mirror reflection in daylight. They and ε are means over polarisations. The film is free-standing and has that mean ε, and the sunlight is AM1.5G. The sphere is far smaller than the wavelength, and a value for a range is a mean over photon energy.", "r²SCAN misplaces the f levels of La, so the transitions from or to them are unreliable.", "The lowest plasmon is taken as the first energy at which ε₁ rises through zero with an ε₂ under 2, or under 5 if that zero is sharp. The strongest peak of energy loss can lie far higher. Over 8 eV ε₁ often grazes zero, so the plasmon can be many eV wide, and another zero could have counted. Its energy hasn't been tested against measurement."], "structure": {"cell": {"a": 9.107, "b": 10.294, "c": 9.171}, "sites": [["La", "4c", 0, 0.1216, 0.25], ["Ru", "8d", 0.25, 0.25, 0], ["Al", "8e", 0.2295, 0, 0], ["Al", "8f", 0, 0.164, 0.6019], ["Al", "8f", 0, 0.3782, 0.0523], ["Al", "8g", 0.1481, 0.63, 0.25], ["Al", "8g", 0.2278, 0.3643, 0.25]], "relaxed_in": "r²SCAN", "starting_structure": "a calculated one from the Materials Project"}, "values": {"unscreened_plasma_energy_of_free_electrons_eV": 2.24, "least_unscreened_plasma_energy_over_polarisations_eV": 2.09, "polarisation_of_plasmon_and_onset": "along b", "lowest_plasmon_eV": 16.12, "interband_onset_eV": null, "reflectance_percent": {"450 nm": 58, "550 nm": 59, "633 nm": 60, "650 nm": 59}, "permittivity_at_633_nm": {"ε1": 11, "ε2": 37}, "interband_ε2": {"0.5 eV": 38, "0.75 eV": 34, "1 eV": 29, "1.25 eV": 26, "1.5 eV": 28, "2 eV": 36, "3 eV": 20, "5 eV": 11}, "colour_CIELAB": {"L*": 81, "a*": 0, "b*": 1, "C*": 1}, "sunlight_absorbed_by_an_opaque_piece_percent": 43, "daylight_through_a_10_nm_film_percent": 13, "width_of_hyperbolic_range_eV": 0.0, "absorption_of_a_small_sphere_in_water_um2_per_um3": {"400 to 700 nm": 9.5, "700 to 1350 nm": 3.1}, "mean_interband_ε2_from_800_to_2500_nm": 30}, "ground_state": {"method": "r²SCAN", "program": "dft", "energy_above_hull_meV_per_atom": 0, "magnetic_order": "none"}, "notes_on_the_results": {"notes": ["The free electrons' plasma energy is 2.24 eV (2.1 along a, 2.4 along b and 2.3 along c). The plasmon is given for light polarised along b, where the crystal conducts best. That polarisation's ε₁ first rises through zero at 0.32 eV, but with an ε₂ of 69 that is too damped to count as a plasmon. The lowest zero that is sharp, or has little loss, is the plasmon at 16.12 eV.", "Up to 8 eV, the mean ε₂ of the transitions between bands has a local peak of 36 at 1.9 eV. For light polarised along b, the ε₂ of the transitions between bands is already over 1 at 0.3 eV, the lowest energy that is looked at, so no onset is given. A clear window, in which it stays under 1 just above the plasmon, is looked for only where the plasmon lies under 5 eV.", "At 633 nm, depending on the polarisation, it reflects 59% along a, 58% along b and 62% along c, a contrast of 4 points.", "The absorption of a small sphere of it in water has no strong, clear peak between 0.5 and 5 eV, but rises to 47 μm² per μm³ by 5 eV. The sphere's plasmon needs ε₁ near −3.5 and a small ε₂.", "From 2.22 eV to 3.29 eV, ε₁ is negative for one polarisation and positive for another, and that is the widest of several such stretches. But to count as hyperbolic it has to be larger in size than ε₂ in both, and no such range is 0.05 eV wide. Within that stretch it comes nearest at 2.84 eV, where ε is −3.5 + 25i along a, 2.1 + 21i along b and −6.0 + 22i along c."]}, "run_times": {"this_property": ["r²SCAN single point with independent-particle optics (26 atoms, 150 k-points, 75-point k-mesh for the optics, 246 bands, k·p interpolation between the k-points): 66 s on 16 vCPUs (AMD EPYC)."]}}